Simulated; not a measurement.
{"material": "amorphous SiO₂/largely crystalline HfO₂ with an oxide layer of 50% In and 50% Th", "family": "dipole layers between amorphous silica and largely crystalline hafnia", "design": {"dopant": "Th", "codopant": "In", "share": 50}, "added_cations_1e14_per_cm2": {"In": 3.63, "Th": 3.63}, "method": "Learned potentials made this structure. NEP89 quenched the two films, and PET-MAD relaxed them, and then, with every mass set to 25 u, melted the middle of the stack at 5000 K, held it at 3200 K for 4.5 ps, cooled it to 1400 K in 9 ps and then to 100 K, and relaxed it. r²SCAN at 500 eV (PAW, Γ point, dipole correction) then relaxed it for up to 12 steps, towards 0.12 eV/Å. Atoms tagged 0 stayed where the potentials put them, and those tagged 2 moved as one body. The undoped stacks' and crystalline oxides' values were calculated beforehand in the DFT code, with the same PAW files. A threshold shift is the vacuum step of a blank, which is the same stack with a layer of HfO₂, less this stack's.", "check_against_measurements": "This method missed its check: for six elements, differences between mean shifts were 0.32 V off, where 0.25 was allowed and predicting no change gives 0.44. That supports a large change's direction, and not its size. The other quantities are unchecked. No measured shift was compared for In. No measured shift was compared for Th.", "limits": "There is no silicon channel, gate metal or fixed charge, and the layer was put at the interface by hand. The potentials have no explicit long-range electrostatics. PET-MAD's energies favour large dipoles more than r²SCAN's do, so it probably exaggerates differences between layers. The slab's free faces can set its gap. The melt's height is fixed by an assumed volume for each oxide, which the added thickness mostly repeats.", "note": "This is one small glass. Its step scatters from glass to glass by 0.6 to 1.2 V, depending on the layer, so only the mean of many is a prediction. A state's shares are as the DFT code divides it among the atoms, and another division would give other shares.", "zero_of_the_shifts": "The blank only adds HfO₂ to HfO₂, which should shift nothing, yet its vacuum step lies 0.26 ± 0.05 V from that of the stack with no layer, for an unknown cause. So the zero of these shifts is unsure by about that much, and those from the blank were mostly more negative than the measured ones. This layer's mean shift is negative from the blank and positive from the stack with no layer, so the calculation doesn't show which way it moves a threshold.", "threshold_shift_of_all_cells_V": {"mean": -0.2, "standard_error": 0.065, "cells": 126, "mean_from_the_stack_with_no_layer": 0.063}, "r2SCAN": {"vacuum_step_hafnia_less_silica_eV": -0.846, "slab_gap_eV": 3.266, "highest_filled_state_shares": {"O": 0.96, "Si": 0.0, "Hf": 0.02, "Th": 0.01, "In": 0.0}, "lowest_empty_state_shares": {"O": 0.55, "Si": 0.04, "Hf": 0.04, "Th": 0.03, "In": 0.34}, "threshold_shift_V": -0.762, "largest_force_left_eV_per_angstrom": 0.115, "dopants": {"In": {"effective_coordination_number": 4.72, "oxygen_bond_angstrom": 2.15, "share_of_its_oxygens_on_Si": 0.35, "share_of_its_oxygens_on_Hf": 0.65}, "Th": {"effective_coordination_number": 5.36, "oxygen_bond_angstrom": 2.306, "share_of_its_oxygens_on_Si": 0.44, "share_of_its_oxygens_on_Hf": 0.44}}, "Si_O_Si_bridges": 42, "oxygens_on_one_Si": 12, "O_O_bonds": 0}, "structure_from_the_learned_potentials": {"cell_angstrom": [10.5, 10.5, 29.0], "elements": "O O O Si O Si O Si O O O Si Si O Si O Si O O Si O O O Si Si O O O Si Si O Si O Si O Si O Si O Si O O Si O Si O O O O Si O O O O O O O O O O Si O Si O Si O O O O O Si O Hf Hf O Hf O O O O O O Hf O Hf Hf O Hf O Hf O O O O O Hf Hf Hf O O Hf O Hf O O O O Hf Hf O O O Hf O O O Hf O O Hf O O O Hf O O O O O O Hf O Hf O O O Hf O O Hf O O Hf O Th Th O O O O O In O O In In Th In O O O Th O O O O", "tags": "1110100110100011111010010000001110010101011001001011010100111100100011102221121221221211112211121112121211212121221211222122212121112122121212211111111111111111111111", "positions_angstrom": [[2.605, 5.866, 9.822], [3.839, 9.869, 12.111], [4.654, 0.152, 9.632], [3.048, 6.274, 8.332], [5.956, 5.91, 9.798], [3.704, 4.766, 5.867], [3.866, 1.414, 7.377], [3.619, 0.274, 10.836], [9.581, 0.245, 11.927], [5.513, 8.206, 5.252], [7.642, 5.551, 11.979], [8.765, 9.824, 6.185], [5.03, 0.634, 8.194], [2.208, 0.648, 5.428], [1.152, 4.72, 13.56], [6.582, 10.466, 11.799], [5.662, 7.263, 8.932], [8.298, 8.498, 11.184], [8.427, 1.493, 9.76], [8.962, 6.721, 6.376], [10.086, 5.056, 13.842], [8.94, 5.704, 7.656], [10.147, 10.12, 5.34], [2.392, 4.751, 10.937], [7.987, 1.631, 8.171], [7.657, 6.452, 5.405], [0.04, 3.918, 8.813], [5.44, 9.821, 7.303], [5.764, 9.775, 5.696], [8.961, 4.293, 8.452], [8.549, 1.266, 18.029], [6.719, 8.921, 11.419], [0.638, 1.451, 8.788], [3.611, 1.467, 5.777], [2.461, 5.691, 5.264], [6.4, 7.145, 14.102], [8.666, 0.412, 7.375], [8.941, 1.683, 11.286], [1.766, 6.825, 7.511], [0.99, 10.379, 8.982], [6.324, 6.992, 7.45], [8.123, 4.384, 9.786], [4.703, 3.206, 11.864], [6.371, 1.542, 8.244], [6.106, 6.777, 5.844], [9.733, 2.109, 14.729], [8.414, 3.063, 7.522], [5.112, 5.533, 5.441], [2.19, 10.498, 10.098], [1.471, 6.856, 5.902], [6.09, 8.422, 9.991], [10.377, 9.475, 9.764], [4.819, 0.511, 5.1], [3.69, 4.47, 11.862], [8.879, 8.308, 6.781], [5.973, 3.63, 10.989], [3.632, 4.993, 7.487], [3.628, 3.132, 5.454], [1.598, 3.173, 13.603], [10.389, 2.478, 11.128], [9.754, 9.239, 11.25], [6.24, 8.193, 12.835], [1.202, 9.896, 5.847], [1.726, 8.403, 5.367], [6.904, 4.934, 10.687], [1.096, 9.805, 7.451], [4.09, 7.516, 8.53], [7.354, 10.024, 5.368], [8.109, 2.461, 12.394], [2.098, 3.336, 10.192], [0.669, 2.762, 9.724], [10.402, 6.494, 5.634], [4.067, 9.372, 23.466], [9.324, 9.367, 23.478], [5.214, 0.619, 23.9], [2.865, 9.471, 19.778], [1.551, 4.206, 20.244], [0.288, 2.367, 22.081], [3.532, 8.365, 16.477], [5.54, 5.871, 22.081], [5.21, 4.122, 23.895], [1.644, 7.672, 20.253], [4.063, 5.868, 23.465], [8.07, 2.367, 21.895], [7.042, 0.443, 16.724], [1.405, 0.619, 22.363], [6.24, 4.239, 15.796], [0.371, 7.851, 18.619], [9.928, 3.987, 16.793], [7.799, 5.781, 19.596], [0.291, 9.369, 22.083], [8.065, 5.871, 21.894], [1.595, 0.57, 20.349], [9.327, 9.001, 18.936], [6.365, 9.309, 18.052], [1.4, 7.618, 22.359], [4.396, 4.514, 14.833], [2.505, 2.298, 19.712], [4.014, 7.842, 19.207], [2.774, 0.624, 23.838], [7.579, 9.314, 19.674], [10.467, 7.613, 23.893], [3.263, 5.856, 19.688], [5.21, 7.619, 23.896], [5.19, 5.774, 18.709], [8.342, 9.716, 15.997], [8.028, 0.619, 23.856], [5.281, 7.45, 17.453], [4.065, 2.368, 23.468], [6.937, 0.618, 20.282], [2.813, 5.865, 21.876], [6.131, 7.788, 15.567], [1.401, 4.117, 22.36], [2.819, 9.38, 21.878], [3.639, 0.702, 18.859], [5.545, 9.372, 22.086], [7.632, 2.404, 19.572], [1.843, 5.957, 18.197], [2.77, 4.12, 23.834], [9.322, 2.365, 23.477], [0.285, 5.866, 22.078], [0.144, 7.388, 16.618], [8.025, 7.62, 23.851], [6.655, 4.12, 22.377], [10.467, 4.116, 23.895], [9.043, 3.835, 19.425], [2.818, 2.367, 21.877], [3.804, 3.824, 19.213], [2.771, 7.621, 23.828], [6.946, 7.532, 20.285], [5.118, 3.925, 17.618], [9.753, 6.219, 19.22], [9.319, 5.865, 23.477], [7.411, 6.652, 17.742], [8.024, 4.118, 23.851], [8.074, 9.377, 21.895], [0.229, 4.463, 18.545], [10.471, 0.616, 23.898], [7.069, 1.595, 15.04], [6.66, 0.62, 22.38], [5.462, 5.883, 13.801], [5.544, 2.369, 22.087], [6.655, 7.62, 22.378], [3.876, 3.124, 16.281], [8.011, 3.495, 14.42], [5.254, 0.499, 13.613], [8.046, 6.854, 14.322], [0.984, 0.569, 15.916], [6.27, 2.366, 18.063], [5.119, 2.975, 13.431], [6.705, 4.141, 20.217], [2.216, 6.758, 16.21], [1.265, 5.262, 11.987], [5.214, 0.04, 15.838], [8.495, 7.71, 16.263], [10.173, 1.873, 16.88], [0.929, 1.107, 13.762], [9.302, 6.616, 12.637], [1.161, 2.537, 18.274], [1.703, 9.337, 18.181], [4.204, 5.819, 16.412], [3.109, 0.138, 16.618], [2.262, 5.469, 14.53], [3.973, 1.805, 11.461], [0.038, 8.23, 12.242], [3.041, 0.68, 14.329]]}, "structure_after_r2SCAN": {"cell_angstrom": [10.5, 10.5, 29.0], "elements": "O O O Si O Si O Si O O O Si Si O Si O Si O O Si O O O Si Si O O O Si Si O Si O Si O Si O Si O Si O O Si O Si O O O O Si O O O O O O O O O O Si O Si O Si O O O O O Si O Hf Hf O Hf O O O O O O Hf O Hf Hf O Hf O Hf O O O O O Hf Hf Hf O O Hf O Hf O O O O Hf Hf O O O Hf O O O Hf O O Hf O O O Hf O O O O O O Hf O Hf O O O Hf O O Hf O O Hf O Th Th O O O O O In O O In In Th In O O O Th O O O O", "tags": "1110100110100011111010010000001110010101011001001011010100111100100011102221121221221211112211121112121211212121221211222122212121112122121212211111111111111111111111", "positions_angstrom": [[2.583, 5.839, 9.8], [3.788, 9.805, 12.035], [4.594, 0.077, 9.583], [3.048, 6.274, 8.332], [5.899, 5.857, 9.753], [3.704, 4.766, 5.867], [3.866, 1.414, 7.377], [3.567, 0.228, 10.782], [9.512, 0.147, 11.835], [5.513, 8.206, 5.252], [7.568, 5.551, 11.913], [8.765, 9.824, 6.185], [5.03, 0.634, 8.194], [2.208, 0.648, 5.428], [1.083, 4.542, 13.423], [6.58, 10.358, 11.756], [5.65, 7.226, 8.914], [8.269, 8.378, 11.13], [8.4, 1.471, 9.748], [8.962, 6.721, 6.376], [10.028, 4.87, 13.764], [8.94, 5.704, 7.656], [10.147, 10.12, 5.34], [2.347, 4.685, 10.866], [7.987, 1.631, 8.171], [7.657, 6.452, 5.405], [0.04, 3.918, 8.813], [5.44, 9.821, 7.303], [5.764, 9.775, 5.696], [8.961, 4.293, 8.452], [8.346, 0.771, 18.056], [6.697, 8.818, 11.368], [0.561, 1.418, 8.757], [3.611, 1.467, 5.777], [2.461, 5.691, 5.264], [6.322, 6.969, 13.953], [8.666, 0.412, 7.375], [8.887, 1.629, 11.282], [1.766, 6.825, 7.511], [0.926, 10.354, 8.97], [6.324, 6.992, 7.45], [8.098, 4.362, 9.766], [4.659, 3.155, 11.788], [6.371, 1.542, 8.244], [6.106, 6.777, 5.844], [9.735, 1.755, 14.555], [8.414, 3.063, 7.522], [5.112, 5.533, 5.441], [2.104, 10.495, 10.105], [1.471, 6.856, 5.902], [6.096, 8.399, 9.919], [10.338, 9.392, 9.71], [4.819, 0.511, 5.1], [3.636, 4.406, 11.798], [8.879, 8.308, 6.781], [5.928, 3.572, 10.913], [3.632, 4.993, 7.487], [3.628, 3.132, 5.454], [1.557, 3.016, 13.42], [10.361, 2.397, 11.108], [9.705, 9.134, 11.189], [6.151, 8.031, 12.704], [1.202, 9.896, 5.847], [1.726, 8.403, 5.367], [6.854, 4.888, 10.647], [1.096, 9.805, 7.451], [4.09, 7.516, 8.53], [7.354, 10.024, 5.368], [8.063, 2.384, 12.395], [2.083, 3.265, 10.119], [0.628, 2.719, 9.702], [10.402, 6.494, 5.634], [3.668, 8.933, 23.17], [8.925, 8.928, 23.182], [4.815, 0.18, 23.604], [2.546, 9.077, 19.496], [1.074, 3.674, 19.926], [-0.111, 1.928, 21.786], [3.386, 8.146, 16.241], [5.14, 5.432, 21.785], [4.811, 3.683, 23.599], [1.352, 7.202, 19.975], [3.664, 5.43, 23.17], [7.671, 1.928, 21.599], [6.756, 0.215, 16.64], [1.006, 0.18, 22.068], [6.063, 4.052, 15.824], [0.09, 7.357, 18.348], [9.295, 3.398, 16.56], [7.388, 5.396, 19.292], [-0.108, 8.93, 21.787], [7.666, 5.432, 21.599], [1.224, 0.162, 20.038], [9.064, 8.535, 18.65], [6.123, 9.006, 17.826], [1.001, 7.179, 22.064], [4.299, 4.34, 14.761], [2.11, 1.9, 19.404], [3.728, 7.414, 18.95], [2.375, 0.185, 23.543], [7.34, 8.934, 19.429], [10.068, 7.175, 23.597], [2.938, 5.509, 19.406], [4.811, 7.181, 23.601], [5.134, 5.4, 18.525], [8.321, 9.675, 15.941], [7.629, 0.181, 23.561], [5.121, 7.12, 17.25], [3.666, 1.93, 23.172], [6.552, 0.182, 20.035], [2.414, 5.427, 21.581], [6.011, 7.633, 15.401], [1.002, 3.678, 22.065], [2.42, 8.941, 21.582], [3.348, 0.312, 18.659], [5.146, 8.933, 21.791], [7.386, 1.964, 19.429], [1.52, 5.528, 17.924], [2.371, 3.682, 23.538], [8.923, 1.926, 23.182], [-0.114, 5.427, 21.782], [-0.074, 7.069, 16.338], [7.626, 7.181, 23.556], [6.256, 3.681, 22.081], [10.068, 3.677, 23.6], [8.752, 3.412, 19.269], [2.418, 1.928, 21.581], [3.446, 3.501, 18.983], [2.372, 7.182, 23.533], [6.631, 7.162, 20.004], [4.944, 3.525, 17.529], [9.389, 5.749, 18.803], [8.92, 5.426, 23.181], [7.178, 6.435, 17.479], [7.625, 3.68, 23.555], [7.675, 8.938, 21.6], [-0.181, 3.956, 18.217], [10.072, 0.177, 23.602], [6.958, 1.416, 15.016], [6.26, 0.182, 22.085], [5.399, 5.686, 13.716], [5.145, 1.93, 21.792], [6.256, 7.181, 22.082], [3.732, 2.867, 16.118], [8.07, 3.312, 14.579], [5.216, 0.46, 13.514], [7.972, 6.748, 14.206], [0.839, -0.041, 15.53], [6.046, 1.884, 17.84], [5.049, 2.878, 13.343], [6.342, 3.677, 19.911], [2.027, 6.585, 16.026], [1.161, 5.149, 11.87], [5.06, -0.218, 15.645], [8.312, 7.626, 16.138], [9.842, 0.992, 16.589], [0.928, 0.918, 13.491], [9.284, 6.485, 12.588], [0.849, 2.046, 17.838], [1.424, 8.889, 17.919], [3.966, 5.611, 16.325], [2.911, -0.148, 16.377], [2.187, 5.291, 14.378], [3.941, 1.753, 11.363], [0.001, 8.149, 12.193], [3.006, 0.637, 14.219]]}, "run_times": ["melt and quench of 2 cells with the learned potential PET-MAD, 64 runs (166 atoms): 2,127 to 7,478 s each on 4 vCPUs (AMD EPYC, Intel Xeon).", "r²SCAN relaxation, 128 runs (166 atoms): 109 to 1,569 s each on 16 vCPUs (AMD EPYC, Intel Xeon).", "HSE06 single point, 4 runs (166 atoms): 486 to 1,029 s each on 16 vCPUs (AMD EPYC, Intel Xeon)."]}